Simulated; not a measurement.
{"material": "amorphous SiO₂/largely crystalline HfO₂ with an oxide layer of 75% Po and 25% Lu", "family": "dipole layers between amorphous silica and largely crystalline hafnia", "design": {"dopant": "Lu", "codopant": "Po", "share": 75}, "added_cations_1e14_per_cm2": {"Lu": 1.81, "Po": 5.44}, "method": "Learned potentials made this structure. NEP89 quenched the two films, and PET-MAD relaxed them, and then, with every mass set to 25 u, melted the middle of the stack at 5000 K, held it at 3200 K for 4.5 ps, cooled it to 1400 K in 9 ps and then to 100 K, and relaxed it. r²SCAN at 500 eV (PAW, Γ point, dipole correction) then relaxed it for up to 12 steps, towards 0.12 eV/Å. Atoms tagged 0 stayed where the potentials put them, and those tagged 2 moved as one body. The undoped stacks' and crystalline oxides' values were calculated beforehand in the DFT code, with the same PAW files. A threshold shift is the vacuum step of a blank, which is the same stack with a layer of HfO₂, less this stack's.", "check_against_measurements": "This method missed its check: for six elements, differences between mean shifts were 0.32 V off, where 0.25 was allowed and predicting no change gives 0.44. That supports a large change's direction, and not its size. The other quantities are unchecked. No measured shift was compared for Lu. No measured shift was compared for Po.", "limits": "There is no silicon channel, gate metal or fixed charge, and the layer was put at the interface by hand. The potentials have no explicit long-range electrostatics. PET-MAD's energies favour large dipoles more than r²SCAN's do, so it probably exaggerates differences between layers. The slab's free faces can set its gap. The melt's height is fixed by an assumed volume for each oxide, which the added thickness mostly repeats.", "note": "This is one small glass. Its step scatters from glass to glass by 0.6 to 1.2 V, depending on the layer, so only the mean of many is a prediction. A state's shares are as the DFT code divides it among the atoms, and another division would give other shares.", "zero_of_the_shifts": "The blank only adds HfO₂ to HfO₂, which should shift nothing, yet its vacuum step lies 0.26 ± 0.05 V from that of the stack with no layer, for an unknown cause. So the zero of these shifts is unsure by about that much, and those from the blank were mostly more negative than the measured ones.", "threshold_shift_of_all_cells_V": {"mean": -0.796, "standard_error": 0.071, "cells": 125, "mean_from_the_stack_with_no_layer": -0.527}, "r2SCAN": {"vacuum_step_hafnia_less_silica_eV": -0.638, "slab_gap_eV": 2.651, "highest_filled_state_shares": {"O": 0.96, "Si": 0.0, "Hf": 0.04, "Lu": 0.0, "Po": 0.0}, "lowest_empty_state_shares": {"O": 0.48, "Si": 0.0, "Hf": 0.08, "Lu": 0.0, "Po": 0.44}, "threshold_shift_V": -0.784, "largest_force_left_eV_per_angstrom": 0.836, "dopants": {"Lu": {"effective_coordination_number": 5.37, "oxygen_bond_angstrom": 2.195, "share_of_its_oxygens_on_Si": 0.5, "share_of_its_oxygens_on_Hf": 0.33}, "Po": {"effective_coordination_number": 3.71, "oxygen_bond_angstrom": 2.099, "share_of_its_oxygens_on_Si": 0.38, "share_of_its_oxygens_on_Hf": 0.5}}, "Si_O_Si_bridges": 42, "oxygens_on_one_Si": 12, "O_O_bonds": 0}, "structure_from_the_learned_potentials": {"cell_angstrom": [10.5, 10.5, 29.0], "elements": "O O Si O O O O O O Si Si O Si Si Si O O O Si O O O Si O O O Si Si O O Si O O O Si O Si O O Si O O O O O Si O Si O Si Si O O Si Si Si O O O O O Si O O O O Si Si O O O O Hf Hf O Hf O O Hf O Hf O O Hf Hf O Hf O Hf O O O O O O Hf O O O O O Hf O Hf O O Hf Hf O O Hf O O O O O O O O O Hf O O O O Hf O O Hf Hf Hf O O Hf O Hf Hf O O O O O Hf O O O Lu Po Po O O Po O O O Po Po O O O O Po Lu O O O O", "tags": "10000100011111010100010000011110100100011101110110011100100100010010101011121212111122212122221111112211112121212221212212112212111122222222112211111111111111111111111", "positions_angstrom": [[5.165, 4.281, 9.969], [2.27, 1.735, 8.208], [4.449, 5.534, 6.01], [8.019, 7.15, 5.018], [8.524, 3.012, 6.242], [8.552, 5.027, 10.366], [5.318, 6.712, 5.27], [0.569, 9.319, 8.458], [6.514, 10.289, 7.508], [3.054, 0.811, 9.339], [9.772, 1.21, 13.666], [5.83, 8.642, 9.591], [0.392, 3.696, 12.623], [9.515, 7.609, 14.371], [6.81, 8.898, 8.326], [7.879, 3.113, 16.483], [5.598, 1.404, 5.645], [8.343, 9.002, 8.935], [6.651, 0.181, 5.91], [6.735, 7.722, 7.216], [9.37, 0.597, 7.662], [0.767, 9.005, 11.196], [8.494, 4.187, 7.355], [1.124, 5.967, 8.133], [9.398, 8.479, 6.709], [2.342, 7.92, 6.987], [1.857, 1.486, 6.62], [9.341, 3.655, 10.031], [4.471, 1.27, 9.824], [2.009, 7.272, 12.519], [8.493, 0.953, 11.116], [7.057, 4.287, 8.055], [4.149, 8.623, 11.832], [2.818, 5.676, 5.916], [5.484, 4.293, 8.4], [9.717, 2.801, 13.291], [4.62, 2.615, 6.143], [8.17, 0.663, 5.473], [8.886, 5.684, 6.939], [3.314, 7.288, 11.526], [5.374, 8.088, 14.983], [4.106, 5.897, 11.772], [1.88, 10.378, 6.388], [2.779, 7.244, 9.973], [0.175, 3.521, 11.0], [1.693, 6.063, 9.646], [4.791, 5.529, 7.606], [0.554, 7.54, 11.81], [6.691, 6.991, 11.594], [1.972, 9.331, 7.622], [1.638, 6.504, 6.667], [8.278, 2.492, 10.56], [3.919, 3.169, 11.836], [3.847, 4.506, 10.987], [9.27, 1.555, 6.338], [6.573, 7.714, 5.596], [0.418, 6.462, 10.595], [0.367, 1.914, 6.061], [4.869, 4.063, 5.411], [9.922, 0.549, 10.515], [4.868, 2.918, 7.744], [9.285, 6.987, 6.056], [3.149, 9.836, 8.614], [7.096, 0.352, 10.623], [9.59, 3.572, 8.383], [6.321, 9.27, 5.123], [0.76, 0.086, 11.316], [9.541, 9.507, 7.965], [2.071, 0.739, 10.679], [3.066, 2.214, 5.823], [2.491, 4.702, 10.085], [0.346, 6.641, 5.665], [4.69, 4.037, 19.817], [8.185, 4.733, 19.815], [3.608, 9.334, 17.538], [3.056, 0.694, 22.445], [8.501, 8.204, 18.781], [8.306, 9.786, 21.966], [6.646, 7.353, 18.739], [6.554, 7.381, 23.979], [5.03, 9.745, 16.078], [10.116, 1.14, 20.359], [6.624, 0.479, 20.296], [8.244, 1.639, 19.754], [10.055, 5.942, 22.456], [3.052, 4.568, 23.93], [8.309, 3.277, 23.552], [0.591, 7.415, 14.895], [4.807, 8.529, 23.55], [7.644, 5.672, 18.058], [1.307, 7.058, 22.164], [4.804, 1.813, 22.159], [4.806, 7.06, 22.161], [3.054, 9.818, 23.913], [4.971, 3.565, 17.889], [10.287, 7.227, 18.776], [5.084, 6.603, 17.6], [4.935, 8.317, 19.684], [9.713, 7.672, 12.73], [9.798, 5.926, 20.253], [10.054, 7.38, 23.979], [3.056, 5.941, 22.456], [3.534, 10.426, 14.933], [1.519, 1.76, 19.764], [2.633, 7.078, 16.679], [4.45, 2.766, 14.837], [6.555, 5.944, 22.453], [3.387, 7.282, 18.684], [10.06, 2.128, 23.973], [3.051, 2.994, 19.974], [8.306, 8.532, 23.551], [9.776, 1.006, 15.264], [8.311, 4.536, 21.973], [1.31, 1.812, 22.154], [1.301, 9.784, 21.966], [6.543, 5.958, 20.305], [6.558, 9.824, 23.922], [3.616, 5.724, 19.888], [4.811, 9.785, 21.967], [10.06, 4.57, 23.93], [9.781, 2.246, 16.935], [3.056, 2.124, 23.979], [6.367, 4.997, 15.588], [8.519, 0.68, 12.74], [4.801, 4.534, 21.974], [4.805, 3.277, 23.554], [5.953, 0.949, 16.375], [6.556, 4.571, 23.924], [4.9, 6.318, 15.616], [5.849, 2.965, 16.259], [8.539, 5.07, 16.302], [8.564, 0.861, 17.967], [8.304, 7.061, 22.162], [10.058, 0.693, 22.446], [6.556, 2.131, 23.975], [1.306, 8.528, 23.551], [6.556, 0.695, 22.448], [3.058, 7.378, 23.982], [10.055, 9.822, 23.921], [8.307, 1.812, 22.16], [10.219, 3.889, 15.916], [2.892, 0.334, 20.231], [1.308, 3.277, 23.552], [1.306, 4.533, 21.971], [1.004, 1.801, 17.903], [10.069, 6.104, 17.241], [5.788, 2.215, 11.108], [7.8, 5.433, 12.274], [4.786, 10.344, 19.424], [6.553, 3.935, 12.339], [3.456, 5.566, 14.508], [1.702, 8.829, 16.098], [1.622, 7.699, 19.302], [1.746, 3.414, 13.514], [5.292, 0.86, 12.712], [1.495, 5.152, 14.869], [3.557, 1.529, 13.541], [6.807, 3.194, 20.01], [0.152, 8.944, 17.395], [0.231, 5.252, 13.115], [9.224, 3.261, 18.879], [6.14, 9.015, 11.583], [8.508, 9.516, 16.992], [6.449, 8.993, 17.469], [8.835, 8.882, 15.008], [8.65, 6.278, 14.705], [0.601, 0.563, 12.9]]}, "structure_after_r2SCAN": {"cell_angstrom": [10.5, 10.5, 29.0], "elements": "O O Si O O O O O O Si Si O Si Si Si O O O Si O O O Si O O O Si Si O O Si O O O Si O Si O O Si O O O O O Si O Si O Si Si O O Si Si Si O O O O O Si O O O O Si Si O O O O Hf Hf O Hf O O Hf O Hf O O Hf Hf O Hf O Hf O O O O O O Hf O O O O O Hf O Hf O O Hf Hf O O Hf O O O O O O O O O Hf O O O O Hf O O Hf Hf Hf O O Hf O Hf Hf O O O O O Hf O O O Lu Po Po O O Po O O O Po Po O O O O Po Lu O O O O", "tags": "10000100011111010100010000011110100100011101110110011100100100010010101011121212111122212122221111112211112121212221212212112212111122222222112211111111111111111111111", "positions_angstrom": [[5.174, 4.314, 9.969], [2.27, 1.735, 8.208], [4.449, 5.534, 6.01], [8.019, 7.15, 5.018], [8.524, 3.012, 6.242], [8.505, 4.949, 10.438], [5.318, 6.712, 5.27], [0.569, 9.319, 8.458], [6.514, 10.289, 7.508], [3.086, 0.815, 9.311], [9.924, 1.204, 13.602], [5.838, 8.595, 9.599], [0.344, 3.846, 12.478], [9.425, 8.013, 14.179], [6.81, 8.898, 8.326], [8.272, 3.229, 16.035], [5.598, 1.404, 5.645], [8.343, 9.002, 8.931], [6.651, 0.181, 5.91], [6.735, 7.722, 7.216], [9.37, 0.597, 7.662], [1.038, 8.928, 11.253], [8.494, 4.187, 7.355], [1.124, 5.967, 8.133], [9.398, 8.479, 6.709], [2.342, 7.92, 6.987], [1.857, 1.486, 6.62], [9.322, 3.62, 10.012], [4.521, 1.258, 9.75], [1.899, 7.004, 12.539], [8.56, 0.857, 11.107], [7.057, 4.287, 8.055], [4.065, 8.513, 11.92], [2.818, 5.676, 5.916], [5.484, 4.293, 8.4], [9.901, 2.786, 13.265], [4.62, 2.615, 6.143], [8.17, 0.663, 5.473], [8.886, 5.684, 6.939], [3.263, 7.181, 11.58], [5.437, 8.134, 14.673], [4.064, 5.795, 11.88], [1.88, 10.378, 6.388], [2.8, 7.164, 10.013], [0.194, 3.477, 10.89], [1.688, 6.028, 9.637], [4.791, 5.529, 7.606], [0.486, 7.497, 11.764], [6.626, 6.932, 11.747], [1.972, 9.331, 7.622], [1.638, 6.504, 6.667], [8.346, 2.372, 10.487], [3.961, 3.092, 11.765], [3.848, 4.456, 10.977], [9.27, 1.555, 6.338], [6.573, 7.714, 5.596], [0.376, 6.483, 10.498], [0.367, 1.914, 6.061], [4.869, 4.063, 5.411], [9.971, 0.353, 10.528], [4.868, 2.918, 7.744], [9.285, 6.987, 6.056], [3.149, 9.836, 8.614], [7.147, 0.245, 10.71], [9.59, 3.572, 8.383], [6.321, 9.27, 5.123], [0.863, 0.006, 11.292], [9.541, 9.507, 7.965], [2.126, 0.746, 10.66], [3.066, 2.214, 5.823], [2.483, 4.665, 10.091], [0.346, 6.641, 5.665], [4.921, 4.118, 19.469], [8.394, 4.843, 19.52], [3.79, 9.511, 17.38], [3.243, 0.733, 22.128], [8.473, 8.272, 18.493], [8.493, 9.825, 21.65], [6.686, 7.372, 18.456], [6.742, 7.42, 23.663], [5.159, 9.767, 15.804], [10.307, 1.236, 20.049], [6.85, 0.56, 19.963], [8.414, 1.75, 19.526], [10.242, 5.981, 22.14], [3.239, 4.606, 23.613], [8.496, 3.316, 23.236], [0.514, 8.167, 14.597], [4.994, 8.568, 23.234], [7.768, 5.722, 17.731], [1.494, 7.097, 21.847], [4.991, 1.851, 21.843], [4.993, 7.099, 21.845], [3.241, 9.857, 23.596], [5.399, 3.477, 17.582], [10.344, 7.45, 18.514], [5.192, 6.696, 17.162], [4.98, 8.248, 19.413], [9.594, 7.843, 12.53], [9.969, 6.042, 19.939], [10.241, 7.419, 23.662], [3.243, 5.98, 22.14], [3.556, 10.54, 14.856], [1.74, 1.852, 19.522], [2.487, 7.49, 16.334], [4.679, 2.762, 14.673], [6.742, 5.983, 22.137], [3.413, 7.413, 18.258], [10.247, 2.166, 23.656], [3.304, 3.065, 19.636], [8.493, 8.57, 23.235], [10.057, 0.993, 15.192], [8.498, 4.575, 21.657], [1.497, 1.85, 21.838], [1.488, 9.822, 21.649], [6.69, 5.987, 19.984], [6.745, 9.862, 23.606], [3.816, 5.765, 19.323], [4.998, 9.823, 21.65], [10.248, 4.609, 23.614], [10.087, 2.383, 16.761], [3.243, 2.163, 23.663], [6.65, 5.002, 15.204], [8.628, 0.715, 12.74], [4.988, 4.573, 21.657], [4.992, 3.316, 23.238], [6.367, 0.858, 15.906], [6.743, 4.609, 23.608], [5.145, 6.27, 15.271], [6.216, 2.905, 15.924], [8.779, 5.218, 16.078], [8.741, 1.098, 17.688], [8.491, 7.1, 21.846], [10.245, 0.731, 22.13], [6.743, 2.169, 23.659], [1.493, 8.566, 23.234], [6.743, 0.734, 22.131], [3.245, 7.417, 23.666], [10.242, 9.86, 23.605], [8.494, 1.85, 21.843], [10.708, 4.092, 15.718], [3.049, 0.422, 19.935], [1.496, 3.315, 23.236], [1.493, 4.571, 21.655], [1.285, 1.807, 17.623], [10.285, 6.275, 16.984], [5.866, 2.118, 11.066], [7.781, 5.356, 12.353], [4.938, 10.287, 19.203], [6.635, 3.773, 12.326], [3.482, 5.274, 14.97], [1.607, 9.296, 15.979], [1.712, 7.847, 19.006], [1.805, 3.892, 13.227], [5.196, 0.781, 12.627], [1.463, 5.502, 14.616], [3.605, 1.627, 13.483], [7.054, 3.298, 19.743], [0.015, 9.186, 17.238], [-0.23, 5.303, 12.847], [9.481, 3.422, 18.56], [6.062, 8.905, 11.591], [8.395, 9.779, 16.759], [6.406, 9.153, 17.363], [8.53, 9.184, 14.724], [8.788, 6.6, 14.666], [0.73, 0.514, 12.858]]}, "run_times": ["melt and quench of 2 cells with the learned potential PET-MAD, 64 runs (167 atoms): 2,198 to 5,566 s each on 4 vCPUs (AMD EPYC, Intel Xeon).", "r²SCAN relaxation, 126 runs (167 atoms): 464 to 2,508 s each on 16 vCPUs (AMD EPYC, Intel Xeon).", "HSE06 single point, 4 runs (167 atoms): 649 to 1,400 s each on 16 vCPUs (AMD EPYC, Intel Xeon)."]}